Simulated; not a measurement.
{"material": "amorphous SiO₂/largely crystalline HfO₂ with an oxide layer of 75% Ca and 25% V", "family": "dipole layers between amorphous silica and largely crystalline hafnia", "design": {"dopant": "Ca", "codopant": "V", "share": 25}, "added_cations_1e14_per_cm2": {"Ca": 5.44, "V": 1.81}, "method": "Learned potentials made this structure. NEP89 quenched the two films, and PET-MAD relaxed them, and then, with every mass set to 25 u, melted the middle of the stack at 5000 K, held it at 3200 K for 4.5 ps, cooled it to 1400 K in 9 ps and then to 100 K, and relaxed it. r²SCAN at 500 eV (PAW, Γ point, dipole correction) then relaxed it for up to 12 steps, towards 0.12 eV/Å. Atoms tagged 0 stayed where the potentials put them, and those tagged 2 moved as one body. The undoped stacks' and crystalline oxides' values were calculated beforehand in the DFT code, with the same PAW files. A threshold shift is the vacuum step of a blank, which is the same stack with a layer of HfO₂, less this stack's.", "check_against_measurements": "This method missed its check: for six elements, differences between mean shifts were 0.32 V off, where 0.25 was allowed and predicting no change gives 0.44. That supports a large change's direction, and not its size. The other quantities are unchecked. No measured shift was compared for Ca. No measured shift was compared for V.", "limits": "There is no silicon channel, gate metal or fixed charge, and the layer was put at the interface by hand. The potentials have no explicit long-range electrostatics. PET-MAD's energies favour large dipoles more than r²SCAN's do, so it probably exaggerates differences between layers. The slab's free faces can set its gap. The melt's height is fixed by an assumed volume for each oxide, which the added thickness mostly repeats.", "note": "This is one small glass. Its step scatters from glass to glass by 0.6 to 1.2 V, depending on the layer, so only the mean of many is a prediction. A state's shares are as the DFT code divides it among the atoms, and another division would give other shares.", "zero_of_the_shifts": "The blank only adds HfO₂ to HfO₂, which should shift nothing, yet its vacuum step lies 0.26 ± 0.05 V from that of the stack with no layer, for an unknown cause. So the zero of these shifts is unsure by about that much, and those from the blank were mostly more negative than the measured ones.", "threshold_shift_of_all_cells_V": {"mean": -0.585, "standard_error": 0.078, "cells": 127, "mean_from_the_stack_with_no_layer": -0.326}, "r2SCAN": {"vacuum_step_hafnia_less_silica_eV": -1.067, "slab_gap_eV": 3.412, "highest_filled_state_shares": {"O": 0.93, "Si": 0.02, "Hf": 0.02, "Ca": 0.03, "V": 0.0}, "lowest_empty_state_shares": {"O": 0.28, "Si": 0.01, "Hf": 0.04, "Ca": 0.01, "V": 0.67}, "threshold_shift_V": -0.755, "largest_force_left_eV_per_angstrom": 0.084, "dopants": {"Ca": {"effective_coordination_number": 4.66, "oxygen_bond_angstrom": 2.328, "share_of_its_oxygens_on_Si": 0.5, "share_of_its_oxygens_on_Hf": 0.41}, "V": {"effective_coordination_number": 3.75, "oxygen_bond_angstrom": 1.708, "share_of_its_oxygens_on_Si": 0.12, "share_of_its_oxygens_on_Hf": 0.5}}, "Si_O_Si_bridges": 44, "oxygens_on_one_Si": 8, "O_O_bonds": 0}, "structure_from_the_learned_potentials": {"cell_angstrom": [10.5, 10.5, 29.0], "elements": "O O Si O O O O O O Si Si Si Si O O Si O Si O O O Si Si O O Si O O Si O O O O Si O Si Si O O Si O O O O O O O O Si O O O Si O O O O Si Si Si Si O Si Si O O O O O Si O O Hf O O Hf O Hf Hf O O O Hf Hf O O Hf O Hf O Hf O O O Hf O Hf O O O O O Hf O O O O O O O O O O O O O O O O Hf O O Hf Hf O O O Hf O O Hf Hf O O O Hf O O Hf Hf O Hf Hf Hf Ca O O O O Ca Ca O Ca V O Ca O V O O O O Ca", "tags": "1100100101001000111011101110101010011110011010010110010101100001001110102121212121212111222222121111122122221112111121111112112222112222122121221111111111111111111", "positions_angstrom": [[1.8, 4.346, 12.018], [4.4, 8.829, 9.854], [0.344, 5.976, 6.234], [9.718, 9.804, 5.422], [4.769, 1.816, 10.076], [4.152, 6.838, 7.92], [7.251, 0.693, 5.306], [0.642, 2.642, 13.808], [0.529, 8.757, 7.541], [7.336, 10.216, 11.4], [0.458, 9.596, 8.913], [3.5, 6.407, 6.494], [6.884, 5.566, 10.481], [6.832, 5.11, 6.784], [0.654, 3.058, 7.965], [5.507, 4.121, 6.652], [6.985, 10.397, 9.802], [9.701, 8.651, 11.401], [7.763, 5.722, 9.133], [6.113, 8.684, 7.926], [2.098, 1.94, 10.128], [5.052, 3.377, 9.712], [9.277, 6.104, 12.497], [4.323, 5.068, 6.037], [8.196, 0.917, 12.068], [3.059, 9.033, 10.734], [9.958, 4.633, 12.574], [5.189, 3.599, 8.16], [0.668, 2.096, 9.292], [5.562, 2.706, 5.78], [7.802, 5.668, 11.814], [8.28, 10.356, 7.51], [5.962, 9.998, 12.283], [6.818, 10.139, 8.193], [4.544, 0.043, 5.39], [3.431, 1.517, 10.966], [3.35, 4.125, 11.841], [3.227, 7.701, 11.684], [9.731, 9.209, 9.85], [5.759, 1.071, 5.944], [3.595, 9.379, 7.541], [5.586, 6.515, 10.706], [5.361, 7.513, 13.175], [9.48, 6.137, 7.163], [3.809, 4.25, 10.276], [8.721, 3.647, 7.514], [3.735, 7.748, 5.532], [1.752, 9.082, 9.818], [0.486, 8.895, 5.907], [10.071, 2.381, 10.411], [10.019, 7.046, 11.421], [1.92, 6.02, 6.711], [4.563, 8.34, 8.345], [1.363, 5.194, 14.476], [1.916, 9.595, 5.462], [6.411, 3.954, 10.486], [0.292, 7.362, 5.337], [4.546, 6.782, 11.975], [5.769, 9.08, 13.613], [8.717, 0.44, 6.038], [3.476, 9.358, 5.912], [0.119, 4.393, 5.755], [10.071, 3.192, 6.749], [0.864, 4.191, 13.357], [9.642, 1.796, 6.037], [0.574, 0.648, 8.537], [0.107, 9.47, 12.405], [3.19, 10.495, 11.48], [4.558, 9.742, 14.474], [8.234, 5.179, 7.651], [8.087, 8.784, 11.653], [5.866, 0.78, 7.54], [6.582, 5.877, 22.167], [1.365, 8.918, 17.965], [4.833, 6.99, 21.876], [4.827, 2.6, 19.889], [6.581, 4.504, 23.639], [4.826, 7.626, 19.597], [1.335, 3.213, 23.267], [9.73, 4.74, 16.215], [3.084, 4.504, 23.638], [8.64, 2.252, 15.739], [8.333, 8.463, 23.263], [3.045, 4.889, 18.454], [1.336, 9.718, 21.68], [10.08, 3.411, 19.791], [8.341, 2.322, 19.646], [6.616, 8.61, 19.828], [3.082, 5.877, 22.164], [3.082, 9.754, 23.639], [10.083, 0.63, 22.163], [10.083, 4.506, 23.64], [3.083, 2.063, 23.694], [6.583, 7.313, 23.692], [1.294, 7.524, 19.534], [1.334, 4.468, 21.683], [10.072, 10.145, 18.21], [8.354, 6.193, 18.147], [6.616, 3.475, 19.89], [3.607, 2.545, 12.233], [8.302, 8.917, 17.948], [8.331, 4.468, 21.684], [8.333, 3.213, 23.266], [10.129, 6.12, 20.026], [10.083, 2.065, 23.691], [3.082, 7.313, 23.689], [4.833, 1.742, 21.876], [10.083, 7.316, 23.691], [8.286, 3.663, 18.082], [4.742, 6.249, 18.102], [6.542, 6.162, 20.034], [8.331, 9.718, 21.679], [7.891, 4.146, 14.11], [10.106, 0.93, 20.082], [4.754, 3.683, 18.152], [3.233, 0.972, 19.94], [8.332, 6.992, 21.875], [2.99, 3.475, 19.931], [6.355, 0.982, 19.93], [2.927, 10.13, 18.4], [3.026, 8.576, 19.844], [1.295, 6.193, 17.945], [6.719, 10.11, 18.405], [6.583, 0.627, 22.166], [6.812, 4.863, 16.3], [8.358, 0.926, 18.253], [10.082, 9.756, 23.632], [1.334, 8.463, 23.263], [4.833, 9.715, 21.682], [1.334, 1.745, 21.876], [8.353, 7.545, 19.594], [1.283, 2.319, 19.649], [4.834, 4.466, 21.681], [6.584, 2.063, 23.692], [6.584, 9.754, 23.638], [4.834, 8.461, 23.265], [3.013, 6.109, 20.036], [8.333, 1.744, 21.875], [3.083, 0.627, 22.167], [10.026, 4.864, 18.344], [1.333, 6.993, 21.874], [6.548, 4.921, 18.341], [10.082, 5.878, 22.167], [4.834, 3.212, 23.265], [8.259, 0.046, 15.225], [6.284, 0.322, 16.519], [3.441, 0.699, 16.711], [10.087, 8.608, 19.72], [1.251, 1.004, 18.161], [6.996, 6.462, 14.595], [0.262, 1.083, 12.189], [10.177, 10.443, 16.256], [0.292, 6.675, 15.54], [8.246, 3.881, 15.716], [4.802, 9.27, 18.22], [8.299, 3.116, 11.868], [4.193, 5.31, 12.582], [4.792, 0.604, 15.627], [9.126, 6.756, 13.943], [7.032, 8.792, 14.543], [4.984, 1.968, 14.834], [1.357, 3.662, 17.968], [0.602, 2.061, 16.069]]}, "structure_after_r2SCAN": {"cell_angstrom": [10.5, 10.5, 29.0], "elements": "O O Si O O O O O O Si Si Si Si O O Si O Si O O O Si Si O O Si O O Si O O O O Si O Si Si O O Si O O O O O O O O Si O O O Si O O O O Si Si Si Si O Si Si O O O O O Si O O Hf O O Hf O Hf Hf O O O Hf Hf O O Hf O Hf O Hf O O O Hf O Hf O O O O O Hf O O O O O O O O O O O O O O O O Hf O O Hf Hf O O O Hf O O Hf Hf O O O Hf O O Hf Hf O Hf Hf Hf Ca O O O O Ca Ca O Ca V O Ca O V O O O O Ca", "tags": "1100100101001000111011101110101010011110011010010110010101100001001110102121212121212111222222121111122122221112111121111112112222112222122121221111111111111111111", "positions_angstrom": [[1.694, 4.311, 12.194], [4.387, 8.818, 9.855], [0.344, 5.976, 6.234], [9.718, 9.804, 5.422], [4.627, 1.794, 10.007], [4.152, 6.838, 7.92], [7.251, 0.693, 5.306], [0.419, 2.518, 13.776], [0.529, 8.757, 7.541], [7.269, 10.193, 11.398], [0.458, 9.596, 8.913], [3.5, 6.407, 6.494], [6.784, 5.521, 10.42], [6.832, 5.11, 6.784], [0.654, 3.058, 7.965], [5.507, 4.121, 6.652], [6.948, 10.387, 9.799], [9.662, 8.6, 11.37], [7.712, 5.692, 9.111], [6.113, 8.684, 7.926], [1.961, 1.929, 10.219], [4.918, 3.362, 9.694], [9.113, 6.075, 12.49], [4.323, 5.068, 6.037], [8.092, 0.921, 12.038], [3.032, 9.009, 10.719], [9.792, 4.604, 12.674], [5.189, 3.599, 8.16], [0.596, 2.096, 9.292], [5.562, 2.706, 5.78], [7.723, 5.619, 11.712], [8.28, 10.356, 7.51], [5.877, 9.976, 12.261], [6.818, 10.139, 8.193], [4.544, 0.043, 5.39], [3.339, 1.487, 10.966], [3.219, 4.086, 11.848], [3.159, 7.652, 11.633], [9.713, 9.161, 9.816], [5.759, 1.071, 5.944], [3.595, 9.379, 7.541], [5.483, 6.464, 10.618], [5.316, 7.45, 13.069], [9.48, 6.137, 7.163], [3.643, 4.211, 10.255], [8.721, 3.647, 7.514], [3.735, 7.748, 5.532], [1.748, 9.063, 9.782], [0.486, 8.895, 5.907], [9.938, 2.387, 10.341], [9.933, 6.988, 11.439], [1.92, 6.02, 6.711], [4.563, 8.34, 8.345], [1.042, 5.012, 14.709], [1.916, 9.595, 5.462], [6.277, 3.928, 10.469], [0.292, 7.362, 5.337], [4.469, 6.712, 11.901], [5.483, 9.037, 13.526], [8.717, 0.44, 6.038], [3.476, 9.358, 5.912], [0.119, 4.393, 5.755], [10.071, 3.192, 6.749], [0.672, 4.09, 13.47], [9.642, 1.796, 6.037], [0.574, 0.648, 8.537], [0.131, 9.417, 12.308], [3.158, 10.461, 11.463], [4.081, 9.597, 14.14], [8.234, 5.179, 7.651], [8.054, 8.785, 11.646], [5.866, 0.78, 7.54], [5.603, 5.507, 21.907], [0.394, 8.509, 17.719], [3.855, 6.62, 21.616], [3.864, 2.276, 19.655], [5.602, 4.134, 23.379], [3.855, 7.222, 19.343], [0.356, 2.843, 23.007], [8.808, 4.923, 16.022], [2.105, 4.134, 23.378], [8.28, 2.268, 15.447], [7.355, 8.094, 23.003], [2.099, 4.532, 18.165], [0.357, 9.349, 21.421], [9.12, 3.072, 19.544], [7.389, 1.981, 19.336], [5.609, 8.258, 19.629], [2.103, 5.507, 21.905], [2.104, 9.384, 23.379], [9.104, 0.26, 21.903], [9.104, 4.137, 23.38], [2.105, 1.693, 23.434], [5.605, 6.943, 23.432], [0.336, 7.169, 19.344], [0.356, 4.098, 21.424], [9.119, 9.795, 18.031], [7.344, 5.877, 17.966], [5.677, 3.122, 19.568], [3.567, 2.527, 12.207], [7.316, 8.596, 17.781], [7.353, 4.098, 21.424], [7.355, 2.843, 23.007], [9.164, 5.767, 19.784], [9.105, 1.695, 23.431], [2.104, 6.943, 23.43], [3.855, 1.372, 21.617], [9.105, 6.946, 23.431], [7.398, 3.344, 17.779], [3.786, 5.882, 17.818], [5.529, 5.792, 19.78], [7.353, 9.348, 21.419], [7.332, 4.15, 13.85], [9.084, 0.588, 19.812], [3.791, 3.31, 17.885], [2.348, 0.624, 19.663], [7.354, 6.623, 21.616], [2.028, 3.143, 19.668], [5.432, 0.632, 19.698], [1.971, 9.726, 18.166], [2.064, 8.227, 19.613], [0.381, 5.842, 17.77], [5.705, 9.755, 18.211], [5.604, 0.258, 21.907], [6.011, 4.582, 16.016], [7.38, 0.596, 17.9], [9.104, 9.386, 23.373], [0.356, 8.094, 23.003], [3.854, 9.345, 21.422], [0.356, 1.375, 21.616], [7.36, 7.218, 19.401], [0.324, 2.007, 19.425], [3.855, 4.096, 21.422], [5.605, 1.693, 23.433], [5.605, 9.384, 23.378], [3.855, 8.091, 23.006], [2.089, 5.752, 19.779], [7.354, 1.374, 21.616], [2.104, 0.258, 21.908], [9.087, 4.564, 18.106], [0.354, 6.623, 21.615], [5.601, 4.568, 18.033], [9.104, 5.509, 21.908], [3.855, 2.842, 23.005], [7.355, 0.272, 15.465], [5.134, 0.274, 16.487], [2.249, 0.064, 16.276], [9.128, 8.248, 19.516], [0.345, 0.605, 18.033], [6.81, 6.591, 14.802], [0.031, 1.035, 12.132], [9.31, 10.14, 16.117], [-0.072, 6.653, 15.548], [7.57, 3.811, 15.448], [3.842, 8.86, 17.94], [8.176, 3.119, 11.788], [4.101, 5.268, 12.537], [3.752, 0.318, 15.412], [8.851, 6.78, 13.891], [6.567, 8.86, 14.676], [3.703, 1.777, 14.794], [0.392, 3.29, 17.708], [0.113, 1.543, 15.869]]}, "run_times": ["melt and quench of 2 cells with the learned potential PET-MAD, 64 runs (163 atoms): 2,409 to 5,309 s each on 4 vCPUs (AMD EPYC, Intel Xeon).", "r²SCAN relaxation, 127 runs (163 atoms): 123 to 1,104 s each on 16 vCPUs (AMD EPYC, Intel Xeon).", "HSE06 single point, 4 runs (163 atoms): 705 to 958 s each on 16 vCPUs (AMD EPYC, Intel Xeon)."]}